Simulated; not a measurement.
{"formula": "CuSc7S5", "space_group": "Cmcm", "property": "plasma frequency and Fermi velocity", "method": {"name": "r²SCAN", "program": "The DFT code and BoltzTraP2 26.3.1", "known_error": "In our tests on 28 metals, its plasma frequencies missed the measured ones by 13% in the median and were mostly too high, most of all in the magnets Fe and FeSn, at 1.7 and 2.6 times the measured."}, "notes": ["BoltzTraP2 interpolated the bands from 603 irreducible k-points. The sums over the Fermi surface are at 300 K, without spin–orbit coupling. The plasma frequency is Drude's, unscreened. All electrons are taken to have one mean free path λ, which isn't calculated. Correlations that make electrons heavier are left out."], "structure": {"cell": {"a": 3.646, "b": 12.012, "c": 21.9}, "sites": [["Cu", "4c", 0, 0.201, 0.25], ["Sc", "4c", 0, 0.5354, 0.25], ["Sc", "8f", 0, 0.0889, 0.112], ["Sc", "8f", 0, 0.1881, 0.6781], ["Sc", "8f", 0, 0.3625, 0.0374], ["S", "4a", 0, 0, 0], ["S", "8f", 0, 0.2763, 0.5717], ["S", "8f", 0, 0.4504, 0.1429]], "relaxed_in": "r²SCAN", "starting_structure": "a calculated one from the Alexandria database"}, "values": {"plasma_frequency_eV": 2.76, "rms_fermi_velocity_1e5_m_per_s": 3.09, "resistivity_times_mean_free_path_1e-16_ohm_m2": 21.5, "lowest_plasma_frequency_eV": 2.23, "highest_plasma_frequency_eV": 3.27, "resistivity_times_mean_free_path_along_best_axis_1e-16_ohm_m2": 15.8, "resistivity_times_mean_free_path_along_worst_axis_1e-16_ohm_m2": 30.4}, "ground_state": {"method": "r²SCAN", "program": "dft", "energy_above_hull_meV_per_atom": 5, "magnetic_order": "none"}, "notes_on_the_results": {"notes": ["The plasma frequency is 3.27 eV along a, 2.68 along b and 2.23 along c, with a root mean square of 2.76. On their own k-mesh, these sums have 0.56 states per eV and atom at the Fermi level.", "The resistivity times λ is 15.8 × 10⁻¹⁶ Ω m² along a, 23.0 along b and 30.4 along c, with a harmonic mean of 21.5."]}, "run_times": {"this_property": ["r²SCAN single point with band energies, 7 runs (26 atoms, 96 k-points): from 22 s (bands at 101 k-points) to 4.2 min (bands at 320 k-points) on 16 vCPUs, summing to 12 min.", "BoltzTraP2, band interpolation and Boltzmann transport, 4 runs (26 atoms, 12 bands): from 3 s (54 irreducible k-points) to 4 s (603 irreducible k-points) on 4 vCPUs (Intel Xeon), summing to 13 s.", "Together these used 3.3 vCPU-hours."]}}